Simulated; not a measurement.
{"formula": "Si2CN4", "space_group": "Aea2", "property": "a dopant's or impurity's charge states, levels and formation energy", "of": {"defect": "Sc on C's site"}, "series": ["Guests on C's site in Si2CN4 (Aea2)", "Sc on C's site in different crystals"], "results": {"r²SCAN": {"method": {"name": "r²SCAN supercell at one k-point, searched from several starting structures in PBEsol, corrected for its size, and set against HSE06's band edges, with the energies of the states that are stable or nearly so from a larger supercell of 168 atoms", "program": "VASP 6.6.1 for the supercells and the alignment of the band edges, and our DFT code for the host's permittivities, gap in HSE06 and competing phases, with our own scripts for the search, the relaxations and the size correction", "known_error": "As it's run here, 23 levels of single acceptors were 0.20 eV from measured ones on average, or 48% of their mean depth, and mostly too deep. It gave no value for 1 more, which may be the harder ones. The tests of the method as it's run here weren't blind: the calculation, and our rules for which values count, were refined after results on those cases had been seen, though nothing was fitted to them. With earlier builds and no larger supercell, a blind test missed our pass mark on 15 acceptors, whose depths were 0.20 eV from measured ones on average (75% of the mean depth), and mostly too large. Formation energies were checked only for 8 interstitial 3d metals in Si, and were 0.43 eV (16%) from measured ones on average, and mostly too low.", "formation_energies": "They are VASP's, all lowered by 0.02 eV, which is our DFT code's difference from it on single points at a charge of 0, each with its own elements. That is because VASP's PAW files here are lighter."}, "values": {"host_band_gap_in_HSE06_eV": 5.77, "stable_charges": null, "transition_levels": [{"charges": "+3/+2", "above_valence_band_eV": 1.12, "below_conduction_band_eV": 4.65}, {"charges": "+2/+1", "above_valence_band_eV": 1.6, "below_conduction_band_eV": 4.17}, {"charges": "+1/0", "above_valence_band_eV": 1.67, "below_conduction_band_eV": 4.11}, {"charges": "0/-1", "above_valence_band_eV": 2.91, "below_conduction_band_eV": 2.87}, {"charges": "-1/-2", "above_valence_band_eV": 4.47, "below_conduction_band_eV": 1.31}, {"charges": "-2/-3", "above_valence_band_eV": null, "below_conduction_band_eV": null}], "formation_energy_with_fermi_level_at_valence_band_top_eV": {"+3": 0.93, "+2": 2.05, "+1": 3.65, "0": 5.31, "-1": 8.22, "-2": 12.69, "-3": null, "-4": 24.32, "-5": 30.32}, "formation_energy_with_fermi_level_in_mid_gap_eV": 5.31, "growth_for_these_energies": {"chemical_potentials_from_elements_at_0_K_eV": {"Sc": -4.75, "C": 0.0}, "in_equilibrium_with": ["the phases into which the crystal would decompose, in its place", "elemental C", "solid Sc₂(CN₂)₃ from the Materials Project"]}, "unpaired_electrons": {"+3": 0, "+2": 1, "+1": 0, "0": 1, "-1": 0, "-2": 1, "-3": 0}, "capture_of_a_carrier": {"charge_before": -1, "captures": "hole", "zero_phonon_line_eV": 2.91, "relaxation_energy_eV": 1.35, "mean_phonon_energy_meV": null, "huang_rhys_factor": null, "classical_barrier_to_nonradiative_capture_eV": null, "emission_peak_if_radiative_eV": 1.56, "emission_width_at_300_K_eV": null}}, "bader_charges": {"method": "Bader's partition of r²SCAN's density in our DFT code, on VASP's structures and spins, in units of e. They are usually much smaller than formal charges.", "by_the_cell's_charge": {"+3": {"guest": 1.87, "atom_that_it_replaces": 1.94, "nearest_neighbours": [{"element": "N", "count": 6, "mean_charge": -1.48, "in_the_perfect_crystal": -1.91}]}, "+2": {"guest": 1.9, "atom_that_it_replaces": 1.94, "nearest_neighbours": [{"element": "N", "count": 6, "mean_charge": -1.59, "in_the_perfect_crystal": -1.91}]}, "+1": {"guest": 1.86, "atom_that_it_replaces": 1.94, "nearest_neighbours": [{"element": "N", "count": 5, "mean_charge": -1.7, "in_the_perfect_crystal": -1.93}]}, "0": {"guest": 1.85, "atom_that_it_replaces": 1.94, "nearest_neighbours": [{"element": "N", "count": 2, "mean_charge": -1.69, "in_the_perfect_crystal": -1.81}]}, "−1": {"guest": 1.89, "atom_that_it_replaces": 1.94, "nearest_neighbours": [{"element": "N", "count": 2, "mean_charge": -2.07, "in_the_perfect_crystal": -1.81}]}, "−2": {"guest": 1.94, "atom_that_it_replaces": 1.94, "nearest_neighbours": [{"element": "N", "count": 2, "mean_charge": -2.11, "in_the_perfect_crystal": -1.81}]}, "−3": {"guest": 1.95, "atom_that_it_replaces": 1.94, "nearest_neighbours": [{"element": "N", "count": 4, "mean_charge": -2.02, "in_the_perfect_crystal": -1.81}]}}}, "second_code": {"method": "Our DFT code repeated the stable states in r²SCAN as single points on VASP's structures and spins, with its own PAW files and its own energies of the elements. It then searched each for a lower electronic state, with the spin free and the atoms held. The structures, the band edges, any change in a larger supercell and any hydrogen-like estimate are taken from the first calculation, so those aren't checked.", "levels_above_valence_band": {"(+3/+2)": {"VASP_eV": 1.12, "dft_eV": 1.18, "difference_as_percent_of_the_gap": 1.1}, "(+2/+1)": {"VASP_eV": 1.6, "dft_eV": 1.64, "difference_as_percent_of_the_gap": 0.6}, "(+1/0)": {"VASP_eV": 1.67, "dft_eV": 1.65, "difference_as_percent_of_the_gap": -0.3}, "(0/−1)": {"VASP_eV": 2.91, "dft_eV": 2.89, "difference_as_percent_of_the_gap": -0.3}, "(−1/−2)": {"VASP_eV": 4.47, "dft_eV": 4.5, "difference_as_percent_of_the_gap": 0.6}}, "formation_energy_from_the_elements_in_mid_gap": {"VASP_eV": 0.58, "dft_eV": 0.56, "difference_as_percent": -3.3}, "search_by_charge": {"+3": "It found no state more than 0.05 eV lower.", "+2": "It found no state more than 0.05 eV lower.", "+1": "It found no state more than 0.05 eV lower.", "0": "It found no state more than 0.05 eV lower.", "−1": "It found no state more than 0.05 eV lower.", "−2": "It found no state more than 0.05 eV lower.", "−3": "It found no state more than 0.05 eV lower."}}, "g0w0": {"method": "Our DFT code ran G₀W₀ from r²SCAN, without spin–orbit coupling, on the host's own cell, with a k-mesh of 3×3×3, and on the defect's closed shells, with the supercell's 84 sites and one k-point. A closed shell's quasiparticle gives the level with the atoms held, and our own code corrects that for the cell's size, taking its charge as a point. VASP's energy of the relaxation that follows is added where an electron leaves, and subtracted where one arrives. A level that takes several electrons at once is the mean of its steps. These levels weren't converged in the cell's size or checked against measurements, and a d or f level can depend strongly on the functional from which G₀W₀ starts.", "host's_gap_eV": 7.07, "levels": {"(+3/+2)": {"r²SCAN's_level_as_percent_of_HSE06's_gap": 19, "G₀W₀'s_level_above_its_valence_band_eV": 1.84, "as_percent_of_its_gap": 26, "steps": [{"from_charge": 3, "to_charge": 2, "G₀W₀'s_level_with_the_atoms_held_eV": 3.24, "r²SCAN's_relaxation_energy_eV": 1.23, "change_in_a_larger_supercell_eV": -0.17}]}, "(+2/+1)": {"r²SCAN's_level_as_percent_of_HSE06's_gap": 28, "G₀W₀'s_level_above_its_valence_band_eV": 2.26, "as_percent_of_its_gap": 32, "steps": [{"from_charge": 1, "to_charge": 2, "G₀W₀'s_level_with_the_atoms_held_eV": 1.21, "r²SCAN's_relaxation_energy_eV": 1.11, "change_in_a_larger_supercell_eV": -0.07}]}, "(+1/0)": {"r²SCAN's_level_as_percent_of_HSE06's_gap": 29, "G₀W₀'s_level_above_its_valence_band_eV": 2.42, "as_percent_of_its_gap": 34, "steps": [{"from_charge": 1, "to_charge": 0, "G₀W₀'s_level_with_the_atoms_held_eV": 5.49, "r²SCAN's_relaxation_energy_eV": 3.1, "change_in_a_larger_supercell_eV": 0.03}]}, "(0/−1)": {"r²SCAN's_level_as_percent_of_HSE06's_gap": 50, "G₀W₀'s_level_above_its_valence_band_eV": 3.34, "as_percent_of_its_gap": 47, "steps": [{"from_charge": -1, "to_charge": 0, "G₀W₀'s_level_with_the_atoms_held_eV": 1.88, "r²SCAN's_relaxation_energy_eV": 1.35, "change_in_a_larger_supercell_eV": 0.11}]}, "(−1/−2)": {"r²SCAN's_level_as_percent_of_HSE06's_gap": 77, "G₀W₀'s_level_above_its_valence_band_eV": 5.46, "as_percent_of_its_gap": 77, "steps": [{"from_charge": -1, "to_charge": -2, "G₀W₀'s_level_with_the_atoms_held_eV": 7.05, "r²SCAN's_relaxation_energy_eV": 1.55, "change_in_a_larger_supercell_eV": -0.04}]}}}}, "HSE06": {"method": {"name": "HSE06 supercell at one k-point, with the atoms relaxed from where r²SCAN left them after a search in PBEsol, and also from where the other hybrid did, and from its own state with a further hole, and corrected for its size, with r²SCAN's changes of energy in a larger supercell of 168 atoms", "program": "Our DFT code, after the semilocal runs in VASP 6.6.1, with our own scripts for the search, the relaxations and the size correction", "known_error": "As it's run here, 22 levels of single acceptors were 0.12 eV from measured ones on average, or 29% of their mean depth. It gave no value for 2 more, which may be the harder ones. The tests of the method as it's run here weren't blind: the calculation, and our rules for which values count, were refined after results on those cases had been seen, though nothing was fitted to them."}, "values": {"host_band_gap_eV": 5.78, "stable_charges": null, "transition_levels": [{"charges": "+3/+2", "above_valence_band_eV": 1.35, "below_conduction_band_eV": 4.43}, {"charges": "+2/+1", "above_valence_band_eV": 1.63, "below_conduction_band_eV": 4.15}, {"charges": "+1/0", "above_valence_band_eV": 1.79, "below_conduction_band_eV": 3.99}, {"charges": "0/-1", "above_valence_band_eV": 2.68, "below_conduction_band_eV": 3.11}, {"charges": "-1/-2", "above_valence_band_eV": 4.51, "below_conduction_band_eV": 1.27}, {"charges": "-2/-3", "above_valence_band_eV": null, "below_conduction_band_eV": null}], "capture_of_a_carrier": {"charge_before": 0, "captures": "electron", "zero_phonon_line_eV": 3.11, "relaxation_energy_eV": 1.15, "mean_phonon_energy_meV": null, "huang_rhys_factor": null, "classical_barrier_to_nonradiative_capture_eV": null, "emission_peak_if_radiative_eV": 1.95, "emission_width_at_300_K_eV": null}}}, "DD-RSH-CAM": {"method": {"name": "DD-RSH-CAM supercell at one k-point, with the atoms relaxed from where r²SCAN left them after a search in PBEsol, and also from where the other hybrid did, and from its own state with a further hole, and corrected for its size, with r²SCAN's changes of energy in a larger supercell of 168 atoms", "program": "Our DFT code, after the semilocal runs in VASP 6.6.1, with our own scripts for the search, the relaxations and the size correction", "known_error": "As it's run here, 20 levels of single acceptors were 0.53 eV from measured ones on average, or 122% of their mean depth, and mostly too deep. We count that as a miss. It gave no value for 4 more, which may be the harder ones. The tests of the method as it's run here weren't blind: the calculation, and our rules for which values count, were refined after results on those cases had been seen, though nothing was fitted to them."}, "values": {"host_band_gap_eV": 7.46, "stable_charges": null, "transition_levels": [{"charges": "+3/+1", "above_valence_band_eV": 2.48, "below_conduction_band_eV": 4.98}, {"charges": "+1/0", "above_valence_band_eV": 2.68, "below_conduction_band_eV": 4.78}, {"charges": "0/-1", "above_valence_band_eV": 3.85, "below_conduction_band_eV": 3.61}, {"charges": "-1/-2", "above_valence_band_eV": 5.37, "below_conduction_band_eV": 2.09}, {"charges": "-2/-3", "above_valence_band_eV": null, "below_conduction_band_eV": null}, {"charges": "-3/-5", "above_valence_band_eV": null, "below_conduction_band_eV": null}], "capture_of_a_carrier": {"charge_before": -1, "captures": "hole", "zero_phonon_line_eV": 3.85, "relaxation_energy_eV": 1.7, "mean_phonon_energy_meV": null, "huang_rhys_factor": null, "classical_barrier_to_nonradiative_capture_eV": null, "emission_peak_if_radiative_eV": 2.15, "emission_width_at_300_K_eV": null}}}}, "agreement": "This defect has no settled list of stable charges in r²SCAN, HSE06 or DD-RSH-CAM, so the functionals aren't compared on those, or on whether it has donor or acceptor levels. Of the levels that can be compared, (+1/0) differs most: r²SCAN, HSE06 and DD-RSH-CAM put it 29%, 31% and 36% of the way up their gaps, and differ by 7% of the gap. Levels that aren't settled in r²SCAN, HSE06 and DD-RSH-CAM are left out of this comparison, and may differ more. These results aren't independent: the hybrids start from r²SCAN's structures and spins, from each other's, or from their own with a further hole, and try no other charge, and r²SCAN takes HSE06's band edges.", "formation_energy_from_the_elements_in_mid_gap": {"about": "The guest comes from its element at 0 K, and any atom that it replaces returns to its own, so no compound limits their chemical potentials. The Fermi level is in the middle of HSE06's gap, and each method has its own lowest charge there. The elements have r²SCAN's structures and magnetic orders in each method, but for weak moments and moves worth under 0.05 eV, and any change that r²SCAN found in a larger supercell is added in each, unless the notes on HSE06 say otherwise. Unless it's noted otherwise, the r²SCAN and rev-vdW-DF2 values are VASP's, shifted by our DFT code's difference from it on single points in r²SCAN. The HSE06 value comes from the same code and supercells as its levels, with no dispersion forces. The rev-vdW-DF2 value comes from single points in VASP on r²SCAN's structures and spins, at each charge within 0.5 eV of the lowest in r²SCAN. HSE06's and rev-vdW-DF2's formation energies haven't been checked against measurements. The charge in mid-gap is 0 in r²SCAN, −1 in rev-vdW-DF2.", "r²SCAN": {"program": "VASP, shifted towards our DFT code", "charge": 0, "energy_eV": 0.56}, "HSE06": {"no_value": "It isn't settled in this method."}, "rev-vdW-DF2": {"program": "VASP, shifted towards our DFT code", "charge": -1, "energy_eV": 0.25}, "agreement": {"on_the_sign": "they agree", "spread_eV": 0.31, "spread_as_percent_of_the_mean_size": 77}}, "explaining_quantities": {"about": "These are for the first supercell, and the charges that came out stable, except those whose energy is only an estimate. Each functional relaxes from the last one's structure, and stops once it's predicted to gain under 8 meV more (16 in r²SCAN, after its first step), so distances may be a few hundredths of an Å off its own minimum, or still the last one's. One k-point can split bonds that should be equal, by as much as 6% for a soft centre in a narrow gap, and so a splitting of that size doesn't show a real distortion. A guest's move off its site may be false too. Orbitals are Kohn–Sham ones at the supercell's one k-point, which misses the band edges, and count from that functional's own valence-band top with no correction for the cell's charge, so they aren't transition levels. The nearest atoms needn't all be bonded.", "host_band_edges_on_r²SCAN's_structure_with_the_mean_potentials_aligned": {"r²SCAN": {"valence_band_top_eV": 0.0, "conduction_band_bottom_eV": 4.94}, "HSE06": {"valence_band_top_eV": -0.61, "conduction_band_bottom_eV": 5.17}}, "host_static_permittivity_in_r²SCAN_principal_values": [5.0, 5.1, 8.9], "r²SCAN": {"moments_and_shares": "within VASP's atomic spheres", "nearest_atoms_of_the_replaced_atom_Å": {"N": [1.21, 1.21]}, "by_charge": {"+3": {"is_settled": false, "nearest_atoms_Å": {"N": [2.09, 2.15, 2.28, 2.29, 2.36, 2.44]}, "guest_off_its_site_Å": 2.63, "largest_move_of_a_host_atom_Å": 1.39, "the_cell's_moment_μB": 0, "highest_filled_orbital": {"eV": 0.95, "percent_on_the_guest": 37}, "lowest_empty_orbital": {"eV": 2.46, "percent_on_the_guest": 36}}, "+2": {"is_settled": false, "nearest_atoms_Å": {"N": [2.07, 2.15, 2.33, 2.38, 2.38, 2.39]}, "guest_off_its_site_Å": 2.41, "largest_move_of_a_host_atom_Å": 0.99, "the_cell's_moment_μB": 1, "moment_on_the_guest_μB": 0.01, "highest_filled_orbital": {"eV": 0.84, "percent_on_the_guest": 8}, "lowest_empty_orbital": {"eV": 2.29, "percent_on_the_guest": 39}}, "+1": {"is_settled": false, "nearest_atoms_Å": {"N": [2.03, 2.03, 2.38, 2.46, 2.47, 2.5]}, "guest_off_its_site_Å": 2.3, "largest_move_of_a_host_atom_Å": 0.88, "the_cell's_moment_μB": 0, "highest_filled_orbital": {"eV": 1.42, "percent_on_the_guest": 13}, "lowest_empty_orbital": {"eV": 3.83, "percent_on_the_guest": 67}}, "0": {"is_settled": false, "nearest_atoms_Å": {"N": [1.91, 1.91]}, "guest_off_its_site_Å": 1.57, "largest_move_of_a_host_atom_Å": 0.51, "the_cell's_moment_μB": 1, "moment_on_the_guest_μB": -0.09, "highest_filled_orbital": {"eV": 1.04, "percent_on_the_guest": 21}, "lowest_empty_orbital": {"eV": 2.39, "percent_on_the_guest": 5}}, "-1": {"is_settled": false, "nearest_atoms_Å": {"N": [1.85, 2.09]}, "guest_off_its_site_Å": 1.7, "largest_move_of_a_host_atom_Å": 1.48, "the_cell's_moment_μB": 0, "highest_filled_orbital": {"eV": 1.12, "percent_on_the_guest": 9}, "lowest_empty_orbital": {"eV": 4.27, "percent_on_the_guest": 50}}, "-2": {"is_settled": false, "nearest_atoms_Å": {"N": [1.88, 2.08]}, "guest_off_its_site_Å": 1.64, "largest_move_of_a_host_atom_Å": 1.44, "the_cell's_moment_μB": 1, "moment_on_the_guest_μB": 0.02, "highest_filled_orbital": {"eV": 1.77, "percent_on_the_guest": 6}, "lowest_empty_orbital": {"eV": 3.87, "percent_on_the_guest": 17}}, "-3": {"is_settled": false, "nearest_atoms_Å": {"N": [1.93, 2.13, 2.21, 2.28]}, "guest_off_its_site_Å": 1.64, "largest_move_of_a_host_atom_Å": 1.45, "the_cell's_moment_μB": 0, "highest_filled_orbital": {"eV": 2.95, "percent_on_the_guest": 8}, "lowest_empty_orbital": {"eV": 4.93, "percent_on_the_guest": 20}}}}, "HSE06": {"moments_and_shares": "Hirshfeld's and Voronoi's, in our DFT code", "nearest_atoms_of_the_replaced_atom_Å": {"N": [1.2, 1.2]}, "by_charge": {"+3": {"is_settled": false, "nearest_atoms_Å": {"N": [2.06, 2.12, 2.27, 2.28, 2.35, 2.41]}, "guest_off_its_site_Å": 2.64, "largest_move_of_a_host_atom_Å": 1.44, "the_cell's_moment_μB": 0, "highest_filled_orbital": {"eV": 1.0, "percent_on_the_guest": 23}, "lowest_empty_orbital": {"eV": 3.72, "percent_on_the_guest": 27}}, "+2": {"is_settled": false, "nearest_atoms_Å": {"N": [2.05, 2.12, 2.32, 2.36, 2.39, 2.39]}, "guest_off_its_site_Å": 2.4, "largest_move_of_a_host_atom_Å": 1.0, "the_cell's_moment_μB": 1, "moment_on_the_guest_μB": 0.04, "highest_filled_orbital": {"eV": 0.89, "percent_on_the_guest": 5}, "lowest_empty_orbital": {"eV": 3.4, "percent_on_the_guest": 23}}, "+1": {"is_settled": false, "nearest_atoms_Å": {"N": [1.99, 2.01, 2.36, 2.43, 2.47]}, "guest_off_its_site_Å": 2.28, "largest_move_of_a_host_atom_Å": 0.88, "the_cell's_moment_μB": 0, "highest_filled_orbital": {"eV": 1.47, "percent_on_the_guest": 7}, "lowest_empty_orbital": {"eV": 4.94, "percent_on_the_guest": 42}}, "0": {"is_settled": false, "nearest_atoms_Å": {"N": [1.89, 1.89]}, "guest_off_its_site_Å": 1.54, "largest_move_of_a_host_atom_Å": 0.5, "the_cell's_moment_μB": 1, "moment_on_the_guest_μB": -0.05, "highest_filled_orbital": {"eV": 1.24, "percent_on_the_guest": 13}, "lowest_empty_orbital": {"eV": 3.25, "percent_on_the_guest": 4}}, "-1": {"is_settled": false, "nearest_atoms_Å": {"N": [1.83, 2.08]}, "guest_off_its_site_Å": 1.63, "largest_move_of_a_host_atom_Å": 1.48, "the_cell's_moment_μB": 0, "highest_filled_orbital": {"eV": 1.1, "percent_on_the_guest": 5}, "lowest_empty_orbital": {"eV": 5.3, "percent_on_the_guest": 24}}, "-2": {"is_settled": false, "nearest_atoms_Å": {"N": [1.87, 2.08]}, "guest_off_its_site_Å": 1.58, "largest_move_of_a_host_atom_Å": 1.43, "the_cell's_moment_μB": 1, "moment_on_the_guest_μB": 0.04, "highest_filled_orbital": {"eV": 1.8, "percent_on_the_guest": 4}, "lowest_empty_orbital": {"eV": 4.71, "percent_on_the_guest": 9}}, "-3": {"is_settled": false, "nearest_atoms_Å": {"N": [1.9, 2.12, 2.2, 2.27]}, "guest_off_its_site_Å": 1.61, "largest_move_of_a_host_atom_Å": 1.44, "the_cell's_moment_μB": 0, "highest_filled_orbital": {"eV": 2.97, "percent_on_the_guest": 4}, "lowest_empty_orbital": {"eV": 5.8, "percent_on_the_guest": 5}}}}, "DD-RSH-CAM": {"moments_and_shares": "Hirshfeld's and Voronoi's, in our DFT code", "nearest_atoms_of_the_replaced_atom_Å": {"N": [1.19, 1.19]}, "by_charge": {"+3": {"is_settled": false, "nearest_atoms_Å": {"N": [2.04, 2.1, 2.26, 2.28, 2.37, 2.37]}, "guest_off_its_site_Å": 2.65, "largest_move_of_a_host_atom_Å": 1.53, "the_cell's_moment_μB": 0, "highest_filled_orbital": {"eV": 1.1, "percent_on_the_guest": 20}, "lowest_empty_orbital": {"eV": 5.62, "percent_on_the_guest": 29}}, "+1": {"is_settled": false, "nearest_atoms_Å": {"N": [1.97, 1.97, 2.43, 2.44]}, "guest_off_its_site_Å": 1.62, "largest_move_of_a_host_atom_Å": 0.5, "the_cell's_moment_μB": 0, "highest_filled_orbital": {"eV": -0.05, "percent_on_the_guest": 2}, "lowest_empty_orbital": {"eV": 4.72, "percent_on_the_guest": 17}}, "0": {"is_settled": false, "nearest_atoms_Å": {"N": [1.81, 2.0]}, "guest_off_its_site_Å": 1.5, "largest_move_of_a_host_atom_Å": 0.54, "the_cell's_moment_μB": 1, "moment_on_the_guest_μB": 0.0, "highest_filled_orbital": {"eV": 1.26, "percent_on_the_guest": 10}, "lowest_empty_orbital": {"eV": 5.47, "percent_on_the_guest": 9}}, "-1": {"is_settled": false, "nearest_atoms_Å": {"N": [1.83, 2.05]}, "guest_off_its_site_Å": 1.56, "largest_move_of_a_host_atom_Å": 1.43, "the_cell's_moment_μB": 0, "highest_filled_orbital": {"eV": 1.14, "percent_on_the_guest": 5}, "lowest_empty_orbital": {"eV": 6.94, "percent_on_the_guest": 18}}, "-2": {"is_settled": false, "nearest_atoms_Å": {"N": [1.87, 2.07]}, "guest_off_its_site_Å": 1.51, "largest_move_of_a_host_atom_Å": 1.38, "the_cell's_moment_μB": 1, "moment_on_the_guest_μB": 0.04, "highest_filled_orbital": {"eV": 1.69, "percent_on_the_guest": 4}, "lowest_empty_orbital": {"eV": 6.42, "percent_on_the_guest": 11}}, "-3": {"is_settled": false, "nearest_atoms_Å": {"N": [1.91, 2.13, 2.19, 2.29]}, "guest_off_its_site_Å": 1.56, "largest_move_of_a_host_atom_Å": 1.39, "the_cell's_moment_μB": 0, "highest_filled_orbital": {"eV": 3.09, "percent_on_the_guest": 4}, "lowest_empty_orbital": {"eV": 7.45, "percent_on_the_guest": 6}}, "-5": {"is_settled": false, "nearest_atoms_Å": {"N": [1.9, 2.09], "C": [2.2]}, "guest_off_its_site_Å": 1.51, "largest_move_of_a_host_atom_Å": 1.15, "the_cell's_moment_μB": 0, "highest_filled_orbital": {"eV": 2.89, "percent_on_the_guest": 11}, "lowest_empty_orbital": {"eV": 6.85, "percent_on_the_guest": 5}}}}}, "structure": {"host": {"relaxed_in": "r²SCAN", "relaxed_by": "our DFT code", "cell": {"a": 5.467, "b": 13.926, "c": 4.85}, "sites": [["Si", "8b", 0.097, 0.2023, 0], ["C", "4a", 0, 0, 0.0491], ["N", "8b", 0.0282, 0.0856, 0.0553], ["N", "8b", 0.1257, 0.228, 0.6543]], "starting_structure": "a calculated one from the Materials Project"}, "defect_in_r²SCAN": {"supercell_vectors_Å": [[10.935, 0.0, 0.0], [5.467, -6.963, -7.274], [5.467, 6.963, -7.274]], "the_16_nearest_atoms_from_the_guest_by_charge_Å": {"+3, not settled": [["N", 2.03, 0.5, -0.06], ["N", 2.02, -0.72, 0.09], ["N", -0.29, 0.38, -2.23], ["N", -0.27, 0.32, 2.26], ["N", -2.36, 0.17, -0.01], ["N", -0.83, 2.24, 0.48], ["C", -0.17, -0.81, -2.52], ["C", -0.22, -0.88, 2.5], ["C", -2.9, -0.94, -0.01], ["Si", -0.74, 2.0, 2.22], ["Si", -2.41, 1.9, -0.24], ["N", -0.02, -2.0, -2.57], ["N", -0.15, -2.07, 2.56], ["Si", -0.76, 2.02, -2.64], ["Si", 0.31, 3.4, -0.22], ["N", 0.45, 3.0, -1.9]], "+2, not settled": [["N", -0.02, 1.23, 1.66], ["N", -0.24, -0.01, 2.14], ["N", -2.31, -0.23, -0.19], ["N", -0.76, -2.23, 0.34], ["N", 2.33, -0.49, -0.13], ["N", -0.25, -0.44, -2.34], ["C", 2.54, 0.73, -0.23], ["C", -0.12, 0.75, -2.65], ["Si", -0.65, -1.77, 2.08], ["C", -2.87, 0.87, -0.16], ["Si", -2.35, -1.97, -0.41], ["N", 2.55, 1.92, -0.28], ["N", 0.03, 1.93, -2.75], ["Si", 0.35, -3.45, -0.38], ["Si", -0.72, -2.07, -2.81], ["N", 1.89, -3.12, 0.36]], "+1, not settled": [["N", -0.07, 1.24, 1.6], ["N", -0.12, -0.16, 2.02], ["N", -2.34, -0.35, -0.27], ["N", -0.74, -2.33, 0.26], ["N", 2.39, -0.57, -0.24], ["N", -0.25, -0.55, -2.43], ["C", 2.6, 0.64, -0.34], ["Si", -0.61, -1.8, 2.01], ["C", -0.11, 0.64, -2.72], ["C", -2.89, 0.75, -0.24], ["Si", -2.32, -2.08, -0.48], ["N", 2.64, 1.84, -0.4], ["N", 0.06, 1.82, -2.8], ["Si", 0.31, 2.99, 1.92], ["Si", 0.36, -3.53, -0.44], ["N", 0.5, 3.58, 0.25]], "0, not settled": [["N", 0.24, -1.35, -1.33], ["N", -0.24, 1.35, -1.33], ["N", 2.11, 1.05, 0.76], ["N", -2.11, -1.05, 0.76], ["C", 2.68, -0.03, 0.83], ["C", -2.69, 0.03, 0.83], ["C", 0.0, 0.0, 3.18], ["Si", -0.45, -2.79, -1.8], ["Si", 0.44, 2.8, -1.8], ["N", -0.05, -1.21, 3.14], ["N", 0.06, 1.21, 3.17], ["N", -3.12, 1.14, 0.93], ["N", 3.13, -1.14, 0.93], ["Si", 2.12, 2.8, 0.57], ["Si", -2.13, -2.8, 0.57], ["N", 0.66, 3.25, 1.35]], "-1, not settled": [["N", 1.68, 0.75, -0.27], ["N", 0.22, -2.02, 0.49], ["N", -1.14, 0.72, 2.01], ["N", -1.18, 0.75, -2.29], ["C", -1.07, -0.41, 2.52], ["C", -1.17, -0.44, -2.59], ["Si", 2.17, 2.3, -0.45], ["N", -1.73, 2.69, 0.31], ["N", -0.91, -1.55, 2.84], ["N", -1.11, -1.63, -2.74], ["Si", -1.61, 2.38, 2.01], ["Si", 0.85, -3.41, -0.29], ["N", 1.01, 3.42, 0.32], ["Si", -0.44, -3.11, 1.81], ["Si", -0.51, 3.71, -0.4], ["N", -3.7, 0.8, -0.11]], "-2, not settled": [["N", -1.6, -0.99, 0.14], ["N", -0.24, 1.79, 1.03], ["N", 0.82, 1.24, -1.85], ["N", 1.29, -1.03, -1.75], ["C", 1.28, 0.13, -2.33], ["N", 1.33, -1.04, 2.62], ["C", 1.15, 0.11, 2.99], ["Si", -2.09, -2.55, 0.08], ["Si", -0.8, 3.2, 0.26], ["N", 0.97, 1.26, 3.29], ["N", 1.84, -3.06, 0.88], ["Si", 0.48, 2.79, 2.36], ["Si", 0.64, 2.9, -2.24], ["N", -0.87, 3.32, -1.48], ["Si", 1.66, -2.64, -2.24], ["N", -0.93, -3.66, 0.87]], "-3, not settled": [["N", -1.62, -1.02, 0.27], ["N", -0.19, 1.74, 1.21], ["N", 0.81, 1.17, -1.7], ["N", 1.29, -1.04, -1.56], ["C", 1.37, 0.1, -2.35], ["Si", -0.76, 3.15, 0.43], ["Si", -2.06, -2.58, 0.24], ["N", 1.4, -1.11, 2.86], ["C", 1.2, 0.06, 3.19], ["Si", 0.67, 2.8, -2.07], ["N", -0.83, 3.29, -1.31], ["Si", 1.68, -2.61, -2.07], ["Si", 0.51, 2.73, 2.53], ["N", 1.89, -3.11, 1.06], ["N", 1.01, 1.21, 3.47], ["N", -0.89, -3.69, 1.04]]}}}, "notes": {"on all the methods": ["Charges from +3 to −5 were calculated, in a supercell of 84 atoms whose images lie 10.9 Å apart. There, at one mean-value k-point, away from Γ, VASP relaxed 164 defect structures with PBEsol, and then, with r²SCAN, the best at each charge that the defect held. A relaxation stops, often at its first step in the second functional, once it is predicted to gain under 4 meV more in the first or 8 meV in the second (16 after its first step), and that gain is counted. One that runs out of steps may have up to 50 meV left. The size correction (after Kumagai and Oba) uses a static permittivity of 5.0 to 8.9 by axis. Of the structures in PBEsol, 96 began from random distortions, at charges of +3, +2, +1, 0, −1, −2, −3 and −4, and one of these came to no usable end. Where PBEsol left other forms near the best there, the lowest few were relaxed in r²SCAN too. Last, eleven in PBEsol began from the best structure of a nearby charge. That stage, with its finds carried to nearby charges, lowered the first supercell's own state by 0.18 eV at +1, 0.28 eV at −1, 0.56 eV at −2 and 0.29 eV at −3. Since the first supercell's size can decide between close structures, one more of them, at a charge of +3, was relaxed in r²SCAN in a larger one too. No clearly lower state came of that.", "This Sc has no valence electron left to give once the defect's charge is −1, so at +1 the further holes are on the host's atoms.", "Only the nearest neighbours are listed, so longer bonds may be left out.", "Every value leaves out spin–orbit coupling, which in r²SCAN hardly changes the host's gap.", "The host was relaxed with its symmetry kept. On a coarser k-mesh that both codes took, VASP's gap with the supercell's PAW files differs from our DFT code's in HSE06 by +0.001 eV (+0.0%), and in DD-RSH-CAM by +0.026 eV (+0.4%).", "DD-RSH-CAM's share of exact exchange comes from the electronic permittivity in r²SCAN, and wasn't made self-consistent. Fitted to the screening in the random-phase approximation on r²SCAN's bands, its inverse range is 1.31 Å⁻¹.", "The search can still miss a lower structure. In 91 settled defects of a random sample, twelve further random starting structures at each charge that they held lowered the least energy at some Fermi level by over 0.1 eV in 11, in r²SCAN's first supercell. The median of those falls was 0.4 eV (17% of the gap), and the largest 1.9 eV. Counting unstable charges too, 27 of 424 states fell by over 0.1 eV. This record's values include no such further random structures.", "At a charge of +1, −1 and −3, the stage with random starts replaced the search's earlier state, for a gain of under 0.5 eV. That earlier state didn't go on to any larger supercell or hybrid, where it could be the lower. ", "To scale any error here, 0.1 eV is 1.7% of this crystal's gap in HSE06. The tests and other runs of ours that the methods' notes cite mostly used earlier builds of the programs."], "on r²SCAN": ["Aligned by the mean electrostatic potential, HSE06's valence-band top lies 0.61 eV below r²SCAN's, and its conduction-band bottom 0.23 eV above r²SCAN's, whose gap is 4.94 eV with the supercell's settings. Unless it is said below, a deep level stays put while those edges move, so its depth changes by that edge's shift.", "With r²SCAN, VASP also relaxed the states that are stable or nearly so in a larger supercell, of 168 atoms whose images lie 13.9 Å apart, and corrected them likewise. That changed their energies by +0.17 eV at +3, 0.00 eV at +2, −0.07 eV at +1, −0.04 eV at 0, 0.00 eV at 0 with the hole trapped, +0.07 eV at −1, +0.03 eV at −2 and 0.00 eV at −3. The results include those changes, while the structures and the relaxation that follows a capture are the first cell's. Any other charge takes the change of the nearest one that was repeated without a trapped carrier. Counting from the valence-band top, the first cell alone gave (+3/+2) at 1.29 eV; (+2/0) at 1.65 eV; (0/−1) at 2.80 eV; (−1/−2) at 4.51 eV; (−2/−3) at 5.15 eV. Not all of that is settled. A still larger cell might move (+3/+2) and (0/−1) by up to as much again, either way.", "At a charge of −1, it has 2 N at 1.85 to 2.09 Å, where C had 2 N at 1.20 Å, and lies 1.7 Å off the site, and one N atom has moved 1.5 Å away from the defect's site. At a charge of 0, with one unpaired electron and 77% of the atoms' spin on two N, it has 2 N at 1.91 Å, where C had 2 N at 1.20 Å, and lies 1.6 Å off the site. At a charge of −2, with one unpaired electron and 59% of the atoms' spin on one C, it has 2 N at 1.88 to 2.08 Å, where C had 2 N at 1.20 Å, and lies 1.6 Å off the site, and one N atom has moved 1.4 Å away from the defect's site. At a charge of +1, it has 5 N at 2.03 to 2.47 Å, where C had 2 N at 1.20 Å, and lies 2.3 Å off the site, and one N atom has moved 0.9 Å off its site, and two N have formed a bond of 1.47 Å. At a charge of −3, it has 4 N at 1.93 to 2.28 Å, where C had 2 N at 1.20 Å, and lies 1.6 Å off the site, and one N atom has moved 1.4 Å away from the defect's site.", "By these energies the crystal can't form from N₂ at 1000 K and 1 bar (−1.03 eV for N), so, of the growths that its competing phases allow, the one that needs the least of that gas is taken, whether or not it is the best. These energies put the crystal 82 meV per atom above its competing phases of other formulas, so it is taken as level with them, which narrows the chemical potentials' range or fixes them.", "At a charge of −1 the defect can capture a hole from the valence-band top, which frees 2.91 eV. The atoms then rearrange, by 17.8 amu^½ Å in mass-weighted distance, and give 1.35 eV to phonons, so the emission peaks at 1.56 eV. Of that relaxation, 0.22 eV is the correction for the cell's size, mostly for the ions' polarisation beyond it. The motion and its forces are only those within the cell. An atom moves by 1.5 Å or more, even to the nearest copy of the final structure. Any error in HSE06's gap passes into these energies. So this capture's relaxation probably includes a step from one well to another, which one pair of parabolas doesn't describe, and no phonon energy, Huang–Rhys factor, barrier or width is given. The hole is taken from its band's edge, though by this method it first traps itself in this crystal, by 0.30 eV, which would lower the zero-phonon line by as much. In our tests of an earlier version of this method in GaN, emission peaks were 0.15 to 0.9 eV too low, or 4 to 26% of its gap.", "Where Sc has a partly filled d or f shell, its levels are less sure, since r²SCAN misplaces such a shell. At a charge of −3 the search's last stage found a form 0.3 eV lower in PBEsol. It isn't counted, since it moved atoms too far out for this cell, may have distorted the crystal as a whole, or didn't settle in r²SCAN, so such a state isn't ruled out, and the energy and levels at that charge may be off by as much.", "At a charge of −3 a lower form was found that couldn't be counted, so its energy and levels aren't settled.", "These numbers aren't settled, and are only for information. The charges that came out stable are +3, +2, +1, 0, −1, −2 and −3. With the Fermi level at the valence-band top, the formation energy came out at 17.80 eV at a charge of −3. Counted from the valence-band top, the runs put the level (−2/−3) at 5.11 eV.", "No growth is in equilibrium with so unstable a crystal. ", "The supercell's shape and volume were held, and the strain around this Sc reaches its images, so the formation energies may be too high or too low.", "The size correction reaches 6.1 eV in the first supercell, so the energy at a charge of +3, −3, −4 and −5 is less sure. By this method, the last electron at a charge of −2 is bound hardly more deeply, if at all, than one that traps itself in the perfect crystal, which gains 1.38 eV with its self-interaction avoided. So it may belong or pass to the host, and that charge may not be stable. The charge +1 is stable by only 0.03 eV, which is within this method's error, so it may not be stable at all. Its structure at a charge of +3 and +2 isn't described here, and may differ by bonds that are broken or made. HSE06 often makes so wide a gap too narrow, by a few tenths of an eV or, in the widest, by over 2 eV, so levels may lie further from one edge or both than is given, and one just inside the true gap may be missed. The edges' error also passes into the formation energies of charged states, and of those with a shallow or localised carrier.", "The chemical potentials rest on energies at 0 K in r²SCAN, by our DFT code, of the elements, the host and any competing phases, each relaxed within its symmetry and searched for lower magnetic states in small cells. Those phases were picked from lists of known and predicted crystals by earlier calculations and learned potentials' estimates, so one may have been missed. Unmeasured cells that seem to be only the host with a little of the guest weren't counted.", "The formation energy depends only on the difference between the two chemical potentials, and other pairs may give the same.", "The potentials depend on a compound of which our lists have no measured structure. If it isn't really so stable, the defect would usually cost less.", "At a charge of +1 it has moved so far that it is really an interstitial beside a vacancy."], "on HSE06": ["Our DFT code then relaxed the perfect cell and 15 of the defect's structures in HSE06, on the same lattice. The perfect cell's atoms moved by up to 0.01 Å, which gained 0.07 eV, and the defect's structures were given the same moves beforehand. The valence-band top and the gap of 5.78 eV are HSE06's by our DFT code for the crystal's own cell, whose atoms were relaxed likewise, but on a k-mesh and with its symmetry kept. That widened the gap by 0.01 eV.", "The study in r²SCAN has these doubts. At a charge of −3 a lower form was found that couldn't be counted, so its energy and levels aren't settled. But for a further hole, the hybrid started only from its structures and what those became in the other hybrid, so a level beside a charge of −3 isn't settled here either.", "At each structure's end our DFT code searched for a lower electronic state, with the net spin free. The atoms were held in that search, so it can miss a state that is lower only once they have moved. For the states that count it found none more than 0.03 eV lower.", "At a charge of +2 the defect was also relaxed from the structure and spin that it first had in DD-RSH-CAM, which gave no clearly lower state that it holds tightly. At a charge of −1 the defect was also relaxed from the structure and spin that it first had in DD-RSH-CAM, which gave no clearly lower state that it holds tightly. At a charge of −4 the defect was also relaxed from the structure and spin that it first had in DD-RSH-CAM, which gave no clearly lower state that it holds tightly. At a charge of −5 the defect was also relaxed from the structure and spin that it first had in DD-RSH-CAM, which gave no clearly lower state that it holds tightly. At a charge of +1 the defect was also relaxed from this hybrid's state at a charge of 0, with a further hole put on another N nearby, which gave no clearly lower state with that hole trapped.", "With r²SCAN, VASP also relaxed the states that are stable or nearly so in a larger supercell, of 168 atoms whose images lie 13.9 Å apart, and corrected them likewise. That changed their energies by +0.17 eV at +3, 0.00 eV at +2, −0.07 eV at +1, −0.04 eV at 0, +0.07 eV at −1, +0.03 eV at −2 and 0.00 eV at −3. HSE06 wasn't run in that cell, and its energies at those charges are given the same changes. A still larger cell might move a level by up to as much again, either way. Any other charge takes the change of the nearest one that was repeated without a trapped carrier. Where its own hole is spread and not trapped, that state takes the change of the one without it.", "As the Fermi level rises through the gap, the defect's charge seems to go from +3 to +2, then +1, then 0, then −1, then −2, then −3. (+3/+2) lies 1.35 eV above the valence-band top and 4.43 eV below the conduction-band bottom. (+2/+1) lies 1.63 eV above the valence-band top and 4.15 eV below the conduction-band bottom. (+1/0) lies 1.79 eV above the valence-band top and 3.99 eV below the conduction-band bottom. (0/−1) lies 2.68 eV above the valence-band top and 3.11 eV below the conduction-band bottom. (−1/−2) lies 4.51 eV above the valence-band top and 1.27 eV below the conduction-band bottom. (−2/−3) isn't settled, and came out 5.01 eV above the valence-band top and 0.77 eV below the conduction-band bottom.", "Counting from the valence-band top, the study from r²SCAN's energies, in HSE06's gap of 5.77 eV on r²SCAN's structure, has (+3/+2) at 1.12 eV; (+2/+1) at 1.60 eV; (+1/0) at 1.67 eV; (0/−1) at 2.91 eV; (−1/−2) at 4.47 eV; (−2/−3) at 5.11 eV. Not all of that study's levels are settled.", "At a charge of −1, it has 2 N at 1.83 to 2.08 Å, where C had 2 N at 1.20 Å, and lies 1.6 Å off the site, and one N atom has moved 1.5 Å away from the defect's site. At a charge of 0, with one unpaired electron and 77% of the atoms' spin on two N, it has 2 N at 1.89 Å, where C had 2 N at 1.20 Å, and lies 1.5 Å off the site. At a charge of −2, with one unpaired electron and 55% of the atoms' spin on one C, it has 2 N at 1.87 to 2.08 Å, where C had 2 N at 1.20 Å, and lies 1.6 Å off the site, and one N atom has moved 1.4 Å away from the defect's site. At a charge of +1, it has 3 N at 1.99 to 2.36 Å, where C had 2 N at 1.20 Å, and lies 2.3 Å off the site, and one N atom has moved 0.9 Å off its site, and two N have formed a bond of 1.47 Å. At a charge of −3, it has 4 N at 1.90 to 2.27 Å, where C had 2 N at 1.20 Å, and lies 1.6 Å off the site, and one N atom has moved 1.4 Å away from the defect's site.", "The defect's own relaxation in HSE06 gained 0.04 eV at +3, 0.03 eV at +2, 0.03 eV at +1, 0.03 eV at 0, 0.05 eV at −1, 0.04 eV at −2, 0.03 eV at −3, 0.04 eV at −4 and 0.05 eV at −5.", "At a charge of 0 the defect can capture an electron from the conduction-band bottom, which frees 3.11 eV. The atoms then rearrange, by 17.0 amu^½ Å in mass-weighted distance, and give 1.15 eV to phonons, so the emission peaks at 1.95 eV. Of that relaxation, 0.39 eV is the correction for the cell's size, mostly for the ions' polarisation beyond it. The motion and its forces are only those within the cell. An atom moves by 1.5 Å or more, even to the nearest copy of the final structure. Any error in HSE06's gap passes into these energies. So this capture's relaxation probably includes a step from one well to another, which one pair of parabolas doesn't describe, and no phonon energy, Huang–Rhys factor, barrier or width is given. This hybrid's light, as it's calculated here, wasn't checked against measurement.", "Where Sc has a partly filled d or f shell, its levels are less sure, since its starting structures and spins come from semilocal functionals, and a hybrid too can misplace such a shell. At a charge of −3 the search's last stage found a form 0.3 eV lower in PBEsol. It isn't counted, since it moved atoms too far out for this cell, may have distorted the crystal as a whole, or didn't settle in r²SCAN, so such a state isn't ruled out, and the energy and levels at that charge may be off by as much.", "The charge +1 is stable by only 0.08 eV, which is within this method's error, so it may not be stable at all. In the study in r²SCAN, the last electron at a charge of −2 is bound hardly more deeply, if at all, than one that traps itself in the perfect crystal, which gains 1.38 eV with its self-interaction avoided. So it may belong or pass to the host, and that charge may not be stable. HSE06 often makes so wide a gap too narrow, by a few tenths of an eV or, in the widest, by over 2 eV, so levels may lie further from one edge or both than is given, and one just inside the true gap may be missed.", "The search can miss holes that are trapped on separate anions, and the hybrid was given a further start for them only where its notes say so, on one choice of atoms. So a state with several holes may lie lower than any here, by some tenths of an eV or more, which would move or add levels on the valence band's side.", "At a charge of +1 it has moved so far that it is really an interstitial beside a vacancy."], "on DD-RSH-CAM": ["Our DFT code then relaxed the perfect cell and 13 of the defect's structures in DD-RSH-CAM, on the same lattice. The perfect cell's atoms moved by up to 0.05 Å, which gained 0.36 eV, and the defect's structures were given the same moves beforehand. The valence-band top and the gap of 7.46 eV are DD-RSH-CAM's by our DFT code for the crystal's own cell, whose atoms were relaxed likewise, but on a k-mesh and with its symmetry kept. That widened the gap by 0.04 eV. DD-RSH-CAM's share of exact exchange falls from 100% at short range to 30% at long range, which is the inverse of the crystal's electronic permittivity, and is half way between at 0.4 Å.", "The study in r²SCAN has these doubts. At a charge of −3 a lower form was found that couldn't be counted, so its energy and levels aren't settled. But for a further hole, the hybrid started only from its structures and what those became in the other hybrid, so a level beside a charge of −3 isn't settled here either.", "This hybrid lacks a form that a semilocal search found. A form at a charge of −3, which couldn't be counted, may leave −5 unstable, so the energy and levels at −5 aren't settled.", "At each structure's end our DFT code searched for a lower electronic state, with the net spin free. The atoms were held in that search, so it can miss a state that is lower only once they have moved. At a charge of +1 the state that counts is that search's, with opposed moments and no net spin, and lies 0.04 eV below the state with two unpaired electrons from which the search began, which is part of its gain on relaxing.", "At a charge of +2 the defect was also relaxed from the structure and spin that it first had in HSE06, which gave no clearly lower state that it holds tightly. At a charge of −1 the defect was also relaxed from the structure and spin that it first had in HSE06, which gave no clearly lower state that it holds tightly. At a charge of +1 the defect was also relaxed from this hybrid's state at a charge of 0, with a further hole put on another N nearby, which gave the state that counts, whose gain on relaxing is from there. It takes the larger supercell's change at 0, whatever is said of its own charge.", "With r²SCAN, VASP also relaxed the states that are stable or nearly so in a larger supercell, of 168 atoms whose images lie 13.9 Å apart, and corrected them likewise. That changed their energies by +0.17 eV at +3, 0.00 eV at +2, −0.07 eV at +1, −0.04 eV at 0, +0.07 eV at −1, +0.03 eV at −2 and 0.00 eV at −3. DD-RSH-CAM wasn't run in that cell, and its energies at those charges are given the same changes. A still larger cell might move a level by up to as much again, either way. Any other charge takes the change of the nearest one that was repeated without a trapped carrier. Where its own hole is spread and not trapped, that state takes the change of the one without it.", "As the Fermi level rises through the gap, the defect's charge seems to go from +3 to +1, then 0, then −1, then −2, then −3, then −5. (+3/+1) lies 2.48 eV above the valence-band top and 4.98 eV below the conduction-band bottom. It takes more than one electron at once (negative U), and there the charge +2 lies 0.21 eV higher. (+1/0) lies 2.68 eV above the valence-band top and 4.78 eV below the conduction-band bottom. (0/−1) lies 3.85 eV above the valence-band top and 3.61 eV below the conduction-band bottom. (−1/−2) lies 5.37 eV above the valence-band top and 2.09 eV below the conduction-band bottom. (−2/−3) isn't settled, and came out 6.03 eV above the valence-band top and 1.42 eV below the conduction-band bottom. (−3/−5) isn't settled, and came out 7.41 eV above the valence-band top and 0.05 eV below the conduction-band bottom. It takes more than one electron at once (negative U), and there the charge −4 lies 0.48 eV higher.", "Counting from the valence-band top, the study from r²SCAN's energies, in HSE06's gap of 5.8 eV, has (+3/+2) at 1.12 eV; (+2/+1) at 1.60 eV; (+1/0) at 1.67 eV; (0/−1) at 2.91 eV; (−1/−2) at 4.47 eV; (−2/−3) at 5.11 eV. That puts (+3/+2) 4.65 eV, (+2/+1) 4.17 eV, (+1/0) 4.11 eV, (0/−1) 2.87 eV, (−1/−2) 1.31 eV and (−2/−3) 0.66 eV below HSE06's conduction-band bottom. Not all of that study's levels are settled.", "At a charge of −1, it has 2 N at 1.83 to 2.05 Å, where C had 2 N at 1.19 Å, and lies 1.6 Å off the site, and one N atom has moved 1.4 Å away from the defect's site. At a charge of 0, with one unpaired electron and 75% of the atoms' spin on one N, it has 2 N at 1.81 to 2.00 Å, where C had 2 N at 1.19 Å, and lies 1.5 Å off the site. At a charge of −2, with one unpaired electron and 57% of the atoms' spin on one C, it has 2 N at 1.87 to 2.07 Å, where C had 2 N at 1.19 Å, and lies 1.5 Å off the site, and one N atom has moved 1.4 Å away from the defect's site. At a charge of +1, it has 2 N at 1.97 Å, where C had 2 N at 1.19 Å, and lies 1.6 Å off the site. At a charge of −3, it has 4 N at 1.91 to 2.29 Å, where C had 2 N at 1.19 Å, and lies 1.6 Å off the site, and one N atom has moved 1.4 Å away from the defect's site.", "The defect's own relaxation in DD-RSH-CAM gained 0.23 eV at +3, 0.31 eV at +2, 0.42 eV at +1, 0.38 eV at 0, 0.33 eV at −1, 0.30 eV at −2, 0.26 eV at −3, 0.32 eV at −4 and 0.35 eV at −5.", "At a charge of −1 the defect can capture a hole from the valence-band top, which frees 3.85 eV. The atoms then rearrange, by 14.8 amu^½ Å in mass-weighted distance, and give 1.70 eV to phonons, so the emission peaks at 2.15 eV. Of that relaxation, 0.27 eV is the correction for the cell's size, mostly for the ions' polarisation beyond it. The motion and its forces are only those within the cell. An atom moves by 1.5 Å or more, even to the nearest copy of the final structure. Any error in DD-RSH-CAM's gap passes into these energies. So this capture's relaxation may include a step from one well to another, which one pair of parabolas doesn't describe, and no phonon energy, Huang–Rhys factor, barrier or width is given. This hybrid's light, as it's calculated here, wasn't checked against measurement.", "Where Sc has a partly filled d or f shell, its levels are less sure, since its starting structures and spins come from semilocal functionals, and a hybrid too can misplace such a shell. At a charge of −3 the search's last stage found a form 0.3 eV lower in PBEsol. It isn't counted, since it moved atoms too far out for this cell, may have distorted the crystal as a whole, or didn't settle in r²SCAN, so such a state isn't ruled out, and the energy and levels at that charge may be off by as much. That near the conduction-band bottom, and at so high a charge, (−3/−5) may not lie in the gap at all, given the error of the correction for the cell's size. At a charge of −5 the correction for the cell's size is 6.3 eV. It takes the charge as a point, and hasn't been tested here at so high a charge, so what rests on that state is less sure than usual.", "In the study in r²SCAN, the last electron at a charge of −2 is bound hardly more deeply, if at all, than one that traps itself in the perfect crystal, which gains 1.38 eV with its self-interaction avoided. So it may belong or pass to the host, and that charge may not be stable.", "The search can miss holes that are trapped on separate anions, and the hybrid was given a further start for them only where its notes say so, on one choice of atoms. So a state with several holes may lie lower than any here, by some tenths of an eV or more, which would move or add levels on the valence band's side.", "A further hole began with its spin parallel to the others. "]}, "run_times": ["HSE06 single point, with a search for lower states, in our DFT code, 2 runs (84 atoms): 134 to 262 s each on 8 vCPUs (AMD EPYC, Intel Xeon).", "HSE06 relaxation, with a search for lower states, in our DFT code, 17 runs (84 atoms): 236 to 2,346 s each on 8 vCPUs (AMD EPYC, Intel Xeon).", "HSE06 band edges of the host in our DFT code (14 atoms): 15 s on 16 vCPUs (AMD EPYC).", "HSE06 relaxation of the host's own cell in our DFT code (14 atoms): 46 s on 8 vCPUs (Intel Xeon).", "HSE06 band edges of the host in our DFT code (14 atoms): 40 s on 8 vCPUs (AMD EPYC).", "DD-RSH-CAM single point, with a search for lower states, in our DFT code, 2 runs (84 atoms): 283 to 1,292 s each on 8 vCPUs (AMD EPYC, Intel Xeon).", "DD-RSH-CAM relaxation, with a search for lower states, in our DFT code, 16 runs (84 atoms): 471 to 3,232 s each on 8 vCPUs (AMD EPYC, Intel Xeon).", "DD-RSH-CAM band edges of the host in our DFT code (14 atoms): 22 s on 16 vCPUs (AMD EPYC).", "DD-RSH-CAM relaxation of the host's own cell in our DFT code (14 atoms): 86 s on 8 vCPUs (AMD EPYC).", "DD-RSH-CAM band edges of the host in our DFT code (14 atoms): 120 s on 8 vCPUs (Intel Xeon).", "HSE06 single point of a reference in our DFT code, 2 runs (2 to 4 atoms): 26 to 32 s each on 8 vCPUs (AMD EPYC).", "r²SCAN single point, with a search for lower states, in our DFT code, 8 runs (84 atoms): 35 to 227 s each on 8 vCPUs (AMD EPYC, Intel Xeon).", "r²SCAN single point of a reference in our DFT code, 2 runs (2 to 4 atoms): 4 to 8 s each on 8 vCPUs (AMD EPYC).", "G₀W₀ of the host in our DFT code (14 atoms): 20 s on 16 vCPUs (Intel Xeon).", "G₀W₀ of a doped supercell in our DFT code, 4 runs (84 atoms): 55 to 58 s each on 16 vCPUs (AMD EPYC)."]}